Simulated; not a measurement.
{"formula": "Nb2CS2", "space_group": "R-3m", "property": "relaxed structure and formation energy", "method": {"name": "r²SCAN+rVV10", "program": "dft", "known_error": "On layered crystals in our tests, it missed measured formation enthalpies by 0.08 eV per atom and volumes by 1.9% on average. Its competing phases and elements may have used any of our builds. Put on one zero, their energies agreed within 0.13 meV per atom in nine of ten, but about one magnetic run in fifty ended in another state."}, "notes": ["A learned potential took the relaxation's first steps, and DFT finished it. No distortion of lower symmetry was looked for, except any that an order of spins or orbitals brings, so the crystal may be unstable against one.", "The hull is built from a list of measured and predicted phases of these elements, in the same method. Most of those were relaxed by a learned potential and then loosely by DFT, which in a few left the potential's cell as it was.", "In our tests the cohesive energies of 22 transition metals missed by 0.4 eV per atom on average, and a compound carries its elements' errors in proportion.", "The states at the Fermi level are averaged over about 0.1 eV.", "The formation energy is relative to bcc Nb, graphite and orthorhombic S₈."], "caution": "Some of these results are doubtful; see the notes after them.", "values": {"formation_energy_eV_per_atom": -1.049, "energy_above_hull_meV_per_atom": 37, "cohesive_energy_eV_per_atom": 6.53, "band_gap_eV": 0.0, "states_at_fermi_level_per_eV_per_atom": 0.31, "unenhanced_sommerfeld_coefficient_mJ_per_K2_per_mol_of_atoms": 0.74, "density_g_per_cm3": 5.43, "volume_Å3_per_atom": 16.03, "magnetic_order": "none", "dimensions_of_bonding": 2, "is_polar": false, "nearest_neighbours_Å": {"Nb–C": 2.24, "Nb–S": 2.49}, "neighbours": {"Nb": "3 C at 2.24 Å and 3 S at 2.49 Å [NbC₃S₃ octahedron, angles 82 to 94°]", "C": "6 Nb at 2.24 Å", "S": "3 Nb at 2.49 Å"}, "shortest_distances_of_other_pairs_Å": {"Nb–Nb": 3.04}, "lowest_mixture_of_other_formulas": [{"formula": "Nb2S3", "space_group": "P6_322", "share_of_atoms": 0.667, "formation_energy_eV_per_atom": -1.361, "structure_is_from": "our own calculations"}, {"formula": "NbC", "space_group": "Fm-3m", "share_of_atoms": 0.267, "formation_energy_eV_per_atom": -0.667, "structure_is_from": "the Materials Project"}, {"formula": "C", "share_of_atoms": 0.067}], "energy_above_that_mixture_meV_per_atom": 37}, "measured": ["Measured on Nb2CS2 (MXene): band gap 0 eV (a metal, no gap).", "Measured: volume 15.76 Å³/atom (diffraction)."], "structure": {"cell": {"a": 3.282, "c": 25.773}, "sites": [["Nb", "6c", 0, 0, 0.3795], ["C", "3a", 0, 0, 0], ["S", "6c", 0, 0, 0.2244]], "relaxed_in": "r²SCAN+rVV10", "before_relaxation": {"source": "a calculated one from the Alexandria database", "space_group": "C2/m", "cell": {"a": 5.702, "b": 3.292, "c": 10.004, "beta": 102.33}, "sites": [["Nb", "4i", 0.2874, 0, 0.8776], ["C", "2a", 0, 0, 0], ["S", "4i", 0.4423, 0, 0.291]]}}, "notes_on_the_results": {"notes": ["The crystal's relaxation moved far from the starting structure.", "The crystal's relaxation began in space group C2/m with 5 atoms in the primitive cell, and ended within 0.03 Å of the higher symmetry of space group R-3m.", "Through its 3 C and 3 S, Nb shares edges with 9 Nb, and corners with 3 Nb (Nb–C–Nb 180°).", "The strongest bonds, judged by their lengths, form layers, and the shortest contact between those is S–S at 3.53 Å.", "Another structure of this formula, a measured one (COD 1532142) in space group P-3m1, lies 1 meV per atom below the crystal, which counts as a tie, and has nearly the same volume.", "No lower state came from starting with parallel spins."]}, "run_times": {"relaxation_and_ground_state": ["The learned potential PET-MAD, first guess at the structure, which DFT may not use (5 atoms): 12 s on 4 vCPUs (AMD EPYC).", "r²SCAN+rVV10 single point, 4 runs (5 atoms): from 9 s (98 k-points, spin-polarised) to 13 s (384 k-points, spin-polarised, light settings) on 4 vCPUs (Intel Xeon), summing to 44 s.", "r²SCAN+rVV10 relaxation, 3 runs (5 atoms): from 8 s (484 k-points, 7 steps) to 19 s (432 k-points, 10 steps) on 16 vCPUs (Intel Xeon), summing to 44 s.", "r²SCAN+rVV10 single point with band energies (5 atoms, 576 k-points, bands at 761 k-points): 11 s on 16 vCPUs (Intel Xeon).", "Together these used 18 vCPU-minutes."]}}